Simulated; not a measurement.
{"formula": "Ni3Al", "space_group": "Pm-3m", "property": "the elastic constants, and the bulk, shear and Young's moduli, in a hybrid", "method": {"name": "small strains in a hybrid, starting from the crystal as relaxed in HSEsol", "program": "dft", "run_in": "HSEsol", "in_general": "The crystal is strained slightly along each independent direction, in the hybrid that relaxed it and its own magnetic order. Each cell's atoms are relaxed on a coarse k-mesh, and r²SCAN's change of stress on a fine one corrects for that, except in a magnetic or correlated insulator, or where a strain nearly closes r²SCAN's gap. The moduli are Hill's means at 0 K. The DFT code relaxes the crystal and each strained cell's atoms, and gives the stresses. Our own scripts combine them and fit the constants."}, "caution": "Some of these results are doubtful; see the notes after them.", "values": {"bulk_modulus_in_GPa": 199, "shear_modulus_in_GPa": 98, "Young's_modulus_in_GPa": 253}, "structure": {"cell": {"a": 3.507}, "sites": [["Ni", "3c", 0, 0.5, 0.5], ["Al", "1a", 0, 0, 0]], "relaxed_in": "HSEsol", "starting_structure": "a calculated one from the Materials Project"}, "notes_on_the_results": {"notes": ["The DFT code strained the relaxed crystal in HSEsol. Its largest moment is 0.55 μB. Its stresses are corrected for a coarse k-mesh by runs of r²SCAN. r²SCAN has next to no gap there, so a second coarse mesh checks that correction. HSE06 is poor for d metals. In a magnetic alloy or element, HSEsol has several states of the d orbitals, and one of lower symmetry may lie below this one. In our tests in HSE06 one did in four of eight such metals, by 0.04 to 0.21 eV per atom.", "Elastic constants in GPa (atoms relaxed under strains of about 2%): C₁₁ = 266, C₁₂ = 165, C₄₄ = 153.", "A polycrystal, by Hill's mean: bulk modulus 199 GPa, shear modulus 98.3 GPa, Young's modulus 253 GPa, Poisson's ratio 0.29.", "With 686 k-points on the coarse mesh in place of 500, the bulk and shear moduli are 197 and 97.4 GPa, and single strains' stiffnesses move by up to 2%.", "Held at HSEsol's lattice and not its own, and with its atoms relaxed, r²SCAN gives a bulk modulus of 218 GPa and a shear modulus of 107 GPa."], "on_the_method": {"caveats": ["The DFT code strained the relaxed crystal in HSEsol. Its largest moment is 0.55 μB. Its stresses are corrected for a coarse k-mesh by runs of r²SCAN.", "With 686 k-points on the coarse mesh in place of 500, the bulk and shear moduli are 197 and 97.4 GPa, and single strains' stiffnesses move by up to 2%.", "r²SCAN has next to no gap there, so a second coarse mesh checks that correction. HSE06 is poor for d metals. In a magnetic alloy or element, HSEsol has several states of the d orbitals, and one of lower symmetry may lie below this one. In our tests in HSE06 one did in four of eight such metals, by 0.04 to 0.21 eV per atom."]}}, "run_times": {"this_calculation": ["r²SCAN relaxation in a fixed cell for the elastic constants, 6 runs (4 atoms, 21×21×21 k-mesh, spin-polarised, 1 step): 11 to 67 s each on 16 vCPUs, summing to 4.0 min.", "HSEsol relaxation in a fixed cell for the elastic constants, 3 runs (4 atoms, 500 k-points, spin-polarised, 1 step): 67 s to 3.1 min each on 16 vCPUs, summing to 7.2 min.", "r²SCAN single point for the elastic constants, 12 runs (4 atoms, spin-polarised): from 14 s (500 k-points) to 1.9 min (21×21×21 k-mesh) on 4 vCPUs (Intel Xeon), summing to 9.5 min.", "r²SCAN single point for the elastic constants, 4 runs (4 atoms, 21×21×21 k-mesh, spin-polarised): 31 to 53 s each on 16 vCPUs, summing to 2.7 min.", "HSEsol single point for the elastic constants, 2 runs (4 atoms, 686 k-points, spin-polarised): 3.1 min each on 16 vCPUs (AMD EPYC).", "Together these used 6.0 vCPU-hours."]}}